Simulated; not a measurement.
{"formula": "RhF4", "space_group": "P2_1/c", "property": "band gap", "method": {"name": "HSE06, without phonons or spin–orbit coupling", "program": "dft", "known_error": "In our one test on a magnet of a 4d or 5d metal HSE06's gap was about 2 eV wider than the measured one, and in 44 magnetic insulators of 3d metals it missed by 0.7 eV on average."}, "notes": ["Whether the gap is direct is judged in the zone of the magnetic cell, which is twice as large as the crystal's primitive cell and folds its bands.", "An atomic sphere holds only a third to three quarters of a 4d or 5d ion's spin.", "The remaining notes are on the crystal's structure and ground state.", "r²SCAN+rVV10 can choose the wrong magnetic order, or give one to a crystal that really has none."], "caution": "The crystal's structure or ground state is in some doubt; see the notes after the results.", "structure": {"cell": {"a": 5.455, "b": 4.623, "c": 5.436, "beta": 118.87}, "sites": [["Rh", "2a", 0, 0, 0], ["F", "4e", 0.1716, 0.238, 0.3449], ["F", "4e", 0.3153, 0.7332, 0.6435]], "relaxed_in": "r²SCAN+rVV10", "starting_structure": "a calculated one from the Alexandria database"}, "values": {"band_gap_eV": 1.8, "gap_type": "indirect, but nearly direct", "least_direct_gap_eV": 1.82, "sizes_of_the_largest_moments_within_atomic_spheres_μB": {"Rh": 0.51, "F": 0.16}}, "ground_state": {"method": "r²SCAN+rVV10", "program": "dft", "energy_above_hull_meV_per_atom": 40, "band_gap_eV": 0.22, "magnetic_order": "antiferromagnetic"}, "notes_on_the_results": {"notes": ["The remaining notes are on the crystal's structure and ground state.", "The crystal lies 40 meV per atom above another structure of this formula, one built by analogy with a form of IrF₄, in space group Fdd2.", "The ground state leaves out spin–orbit coupling, which is strong on Rh, and can change or remove the moments, and with them the order and any gap."]}, "run_times": {"this_property": ["HSE06 single point with band energies, 2 runs (20 atoms, 32 k-points, bands at 5 k-points, spin-polarised): 43 to 54 s each on 16 vCPUs (AMD EPYC)."]}}